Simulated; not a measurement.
{"formula": "CaZn2Si2O7·H2O", "space_group": "Aea2", "property": "Bader charges", "method": {"name": "r²SCAN, with Bader's analysis of the density", "program": "our DFT code", "known_error": "In our tests on over 100 crystals, our DFT code's and VASP's mean charges of an element differed by 0.01 e in the median, and by about 0.3 e at most, in perchlorates, where our DFT code's match a calculation with all the electrons."}, "notes": ["Sites are numbered by element in the order of the structure's list, and are given only where an element's atoms differ by 0.05 e or more.", "A Bader charge is not an oxidation state: in a salt it's usually smaller, and in an alloy it also counts how the atoms share the space.", "Our own script averages the atoms' charges, and gives any maximum of the density on a bond between two like atoms of a non-metal or metalloid to those atoms.", "The remaining notes are on the crystal's structure and ground state.", "The gap in r²SCAN is typically 20 to 30% too narrow, by our tests."], "structure": {"cell": {"a": 12.492, "b": 6.292, "c": 8.537}, "sites": [["Ca", "4a", 0, 0, 0], ["Zn", "8b", 0.2472, 0.2421, 0.3824], ["H", "8b", 0.0469, 0.421, 0.8392], ["Si", "8b", 0.1183, 0.0038, 0.6227], ["O", "4a", 0, 0, 0.2684], ["O", "4a", 0, 0, 0.7133], ["O", "8b", 0.122, 0.3014, 0.0042], ["O", "8b", 0.128, 0.2243, 0.5272], ["O", "8b", 0.2069, 0.4936, 0.2628]], "relaxed_in": "r²SCAN", "starting_structure": "a measured one from the Crystallography Open Database"}, "values": {"mean_charges_e": {"Ca": 1.68, "Zn": 1.35, "H": 0.62, "Si": 3.31, "O": -1.53}, "charges_of_unlike_sites_e": {"O1": -1.27, "O2": -1.69, "O3": -1.56, "O4": -1.56, "O5": -1.52}, "mean_basin_volumes_Å3": {"Ca": 12.2, "Zn": 10.7, "H": 1.7, "Si": 2.8, "O": 15.6}}, "ground_state": {"method": "r²SCAN", "program": "our DFT code", "energy_above_hull_meV_per_atom": 2, "magnetic_order": "none"}, "run_times": {"this_property": ["Our DFT code, r²SCAN single point with Bader charges (30 atoms, 147 k-points): 26 s on 16 vCPUs (AMD EPYC)."]}}